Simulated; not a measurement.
{"formula": "KB5O6(OH)4·2H2O", "space_group": "Aea2", "property": "large polarons", "method": {"name": "r²SCAN+rVV10, by Fröhlich's model and Feynman's solution of it, from the band masses, the Born charges and the vibrations at Γ, with the response to a field in r²SCAN", "program": "dft", "known_error": "In our tests on six simple semiconductors and halides, the electrons' coupling lay within 20% of the value that follows from measurements in five (listed by Devreese, arXiv:cond-mat/0004497) and was half of it in CuCl (whose measured phonon we took from memory), and holes, edges of d or f bands and compounds of Pb, Bi or Po weren't tested."}, "notes": ["Masses are in electron masses, at the polar phonons' energy from each band edge, and α is the Fröhlich coupling. The model leaves out short-range forces, which can trap a carrier whatever its α.", "The remaining notes are on the crystal's structure and ground state.", "The gap in r²SCAN+rVV10 is typically 20 to 30% too narrow, by our tests."], "caution": "The crystal's structure or ground state is in some doubt; see the notes after the results.", "values": {"electron_frohlich_coupling": 3.09, "electron_polaron_binding_meV": 196, "electron_polaron_mass_m_e": 1.2, "hole_frohlich_coupling": 11.0, "hole_polaron_binding_meV": null, "hole_polaron_mass_m_e": null, "mean_longitudinal_polar_phonon_meV": 61}, "structure": {"cell": {"a": 10.951, "b": 11.071, "c": 8.826}, "sites": [["K", "4a", 0, 0, -0.0017], ["H", "8b", 0.0119, 0.2427, 0.2699], ["H", "8b", 0.0237, 0.3566, 0.1639], ["H", "8b", 0.1609, 0.1721, 0.7295], ["H", "8b", 0.251, 0.3147, 0.1442], ["B", "4a", 0, 0, 0.4025], ["B", "8b", 0.1909, 0.0949, 0.3071], ["B", "8b", 0.2067, 0.4454, 0.9996], ["O", "8b", 0.0145, 0.1736, 0.7571], ["O", "8b", 0.0672, 0.0855, 0.3051], ["O", "8b", 0.0836, 0.4305, 1.0003], ["O", "8b", 0.215, 0.3851, 0.5917], ["O", "8b", 0.2379, 0.0268, 0.9031], ["O", "8b", 0.2486, 0.1742, 0.2135]], "relaxed_in": "r²SCAN+rVV10", "starting_structure": "a calculated one from the Materials Project"}, "ground_state": {"method": "r²SCAN+rVV10", "program": "dft", "energy_above_hull_meV_per_atom": 6, "magnetic_order": "none"}, "notes_on_the_results": {"notes": ["ε∞ is 2.15 and ε₀ is 4.16, and 1/ε∞ − 1/ε₀, as a mean over directions, is 0.225. The longitudinal polar modes that screen most lie between 10 and 189 meV. One mean stands for them only roughly.", "Electrons, at Γ: the conductivity mass is 0.60, and α uses ⟨√m⟩² = 0.59. Summed over the polar modes, α is 3.09, and with a mean phonon of 61 meV the length √(ħ/2mω) is 10.3 Å. The polaron is bound by 196 meV, and its mass is 1.2.", "Holes, at Γ: the conductivity mass is 10, and α uses ⟨√m⟩² = 7.4. Summed over the polar modes, α is 11.05, and with a mean phonon of 60 meV the length √(ħ/2mω) is 2.9 Å. The polaron is bound by 949 meV, and its mass is 2100. The polaron's binding and mass count as no value, since so strongly coupled a carrier may well trap itself and hop, which a large polaron's model doesn't describe. Many carriers would lie further from the edge than the band was followed, so the conductivity mass and the polaron's mass are rough.", "Each band within 0.12 eV of an edge is calculated out to 0.4 Å⁻¹ from it, and interpolated smoothly between the calculated directions. The conductivity mass is from the carriers' mean squared speed in those bands, by Boltzmann's weights. Their kT is set to two fifths of the phonons' energy, so that a parabolic band's current would be carried at that energy.", "For the coupling and the range of masses, a band is taken as a parabola in each direction, which understates α and the polaron's mass where it flattens further out. Where it doesn't reach the phonons' energy, the parabola is fitted where it comes nearest to that, and is rough. In the coupling, a split-off band counts by its Boltzmann factor at 300 K, or is left out if it's over 0.04 eV away and flat in some direction. A polaron's mass is the conductivity mass times the factor that Feynman's whole solution gives for the ellipsoid that best fits its band.", "The remaining notes are on the crystal's structure and ground state.", "Learned potentials relaxed some other structures of this formula and put them higher, and DFT didn't calculate them, so one may still be lower."]}, "run_times": {"this_property": ["r²SCAN+rVV10 finite-difference Γ-point phonons with their ground state (52 atoms, 24 k-points): 14 min on 16 vCPUs (Intel Xeon).", "r²SCAN DFPT permittivity and Born charges with their ground state (52 atoms, 24 k-points, further k-points of its own for the field's response): 25 s on 16 vCPUs (AMD EPYC).", "r²SCAN+rVV10 single point with band energies (52 atoms, 24 k-points, bands at 56 k-points): 18 s on 16 vCPUs (AMD EPYC).", "Together these used 4.0 vCPU-hours."]}}